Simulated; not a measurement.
{"formula": "Sc14HfZr", "space_group": "Amm2", "property": "magnetic ground state among collinear orders", "method": {"name": "r²SCAN", "program": "dft", "known_error": "On metals with no moment on V to Ni or in an f shell in our tests, it told rightly whether a magnet has a net moment or is an antiferromagnet in 4 of 7, gave moments to 7 of 18 that have no magnetic order, and made weak magnets' moments several times too large. Its competing phases and elements may have used any of our builds. Put on one zero, their energies agreed within 0.13 meV per atom in nine of ten, but about one magnetic run in fifty ended in another state."}, "notes": ["The moments are spins alone, and a site's is that within a sphere whose radius is about 0.4 of its atom's shortest bond.", "A label such as Sc1 counts that element's sites, in the structure's order.", "The values with spin–orbit coupling rest on a further run, with no atom moved and the spins started along c. All the others leave it out.", "r²SCAN can give a metal moments that are too large, or that the real one lacks, and can choose the wrong order."], "caution": "Some of these results are doubtful; see the notes after them.", "structure": {"cell": {"a": 10.518, "b": 6.556, "c": 11.404}, "sites": [["Sc", "2a", 0, 0, 0], ["Sc", "2a", 0, 0, 0.5], ["Sc", "4c", 0.2548, 0, 0.1649], ["Sc", "4c", 0.2563, 0, 0.6643], ["Sc", "4d", 0, 0.2501, 0.2495], ["Sc", "4e", 0.5, 0.2496, 0.2514], ["Sc", "8f", 0.2565, 0.2493, 0.4175], ["Hf", "2b", 0.5, 0, 0.4987], ["Zr", "2b", 0.5, 0, 0.9993]], "relaxed_in": "r²SCAN", "starting_structure": "a calculated one from the Alexandria database"}, "values": {"magnetic_order": "ferromagnetic", "kind_of_order_is_decided_in_this_method": false, "net_moment_μB_per_formula_unit": 7.87, "magnetisation_T": 0.23, "site_moments_μB": {"Sc1": 0.52, "Sc2": 0.52, "Sc3": 0.38, "Sc4": 0.37, "Sc5": 0.47, "Sc6": 0.17, "Sc7": 0.3}, "spin_polarisation_at_fermi_level_percent": -8, "with_spin_orbit": {"sizes_of_spin_moments_μB": {"Sc": {"from": 0.17, "to": 0.52}}, "net_spin_moment_μB_per_formula_unit": 7.83}, "without_it_on_the_same_k_points": {"sizes_of_spin_moments_μB": {"Sc": {"from": 0.17, "to": 0.52}}, "net_spin_moment_μB_per_formula_unit": 7.88}, "list_of_orders": [{"order": "parallel spins", "energy_meV_per_magnetic_atom": 0}, {"order": "spins opposed in none of the Sc4–Sc7 pairs at 3.26 Å, none of the Sc1–Sc2 pairs at 3.28 Å, none of the Sc2–Sc5 pairs at 3.29 Å, all of the Sc7–Sc7 pairs at 5.12 Å and all of the Sc4–Sc4 pairs at 5.13 Å (0.4 μB on only 6/7 of the Sc)", "energy_meV_per_magnetic_atom": 2.9}, {"order": "spins opposed in none of the Sc1–Sc2 pairs at 3.28 Å, half of the Sc2–Sc5 pairs at 3.29 Å and none of the Sc4–Sc4 pairs at 5.13 Å (0.2 to 0.5 μB on only 4/7 of the Sc)", "energy_meV_per_magnetic_atom": 11.6}]}, "ground_state": {"method": "r²SCAN", "program": "dft", "energy_above_hull_meV_per_atom": 12}, "notes_on_the_results": {"notes": ["By their coarse meshes of k-points, the list's energies can be several meV off.", "The polarisation is averaged over about 0.1 eV, and is negative since it favours the minority spin.", "The magnetic order is undecided, since the lowest states are too close to rank with confidence. One of them has opposed spins and no net moment, and the values are for another.", "This is the lowest state found from 46 collinear starts. The list's distances and energies, per magnetic atom, are from rougher runs with fewer k-points, on the structure relaxed from parallel spins. With the two compared states relaxed and with the full k-points, the best other state lies 3.0 meV per magnetic atom higher. The list leaves out further states, from +13.8 up. The atoms that count as magnetic here are 6/7 of the Sc."]}}